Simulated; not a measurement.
{"formula": "Ga2Si2O7", "space_group": "P2_1/c", "property": "point defect", "of": {"defect": "interstitial Ga"}, "method": {"name": "r²SCAN supercell at one k-point, searched from several starting structures in PBEsol, relaxed in VASP, given its energies by single points in our DFT code, corrected for its size, and set against HSE06's band edges", "program": "VASP 6.6.1 for the supercells' structures, with our DFT code for their energies, our DFT code for the band edges and the permittivity, and pydefect 0.10.1 for the correction", "known_error": "This sort of defect wasn't checked systematically, but donors' levels deeper than 0.1 eV were 0.4 eV from measured ones on average, and anion vacancies' 0.6 eV; formation energies were 0.5 eV off for Schottky and Frenkel pairs, nearly all in halides, and a like calculation of neutral oxygen vacancies was 0.8 eV off. All those tests but the oxygen vacancies' had VASP's energies for the supercells, and not our DFT code's. The cells weren't relaxed again in our DFT code, which would usually change the energies only slightly. A capture's relaxation and emission peak are more sensitive to that."}, "notes": ["Charges from +3 to +1 were calculated, in a supercell of 88 atoms whose images lie 9.9 Å apart. There, at one mean-value k-point, away from Γ, VASP relaxed eight defect structures with PBEsol, and then, with r²SCAN, the best at each charge that the defect held. A relaxation stops, often at its first step in the second functional, once it is predicted to gain under 4 meV more in the first or 8 meV in the second, and that gain is counted. One that runs out of steps may have up to 50 meV left. The size correction (after Kumagai and Oba) uses a static permittivity of 6.6 to 10.4 by axis.", "The remaining notes are on the crystal's structure and ground state.", "The gap in r²SCAN is typically 20 to 30% too narrow, by our tests."], "caution": "Some of these results are doubtful; see the notes after them.", "structure": {"cell": {"a": 4.74, "b": 9.414, "c": 5.525, "beta": 102.31}, "sites": [["Ga", "4e", 0.3486, 0.1823, 0.6462], ["Si", "4e", 0.152, 0.6014, 0.3321], ["O", "2a", 0, 0, 0], ["O", "4e", 0.1029, 0.2091, 0.3102], ["O", "4e", 0.2991, 0.5085, 0.1506], ["O", "4e", 0.4044, 0.7018, 0.502]], "relaxed_in": "r²SCAN", "starting_structure": "a calculated one from the Alexandria database"}, "values": {"host_band_gap_eV": 5.83, "stable_charges": [3, 1], "further_charges_may_be_stable": true, "transition_levels": [{"charges": "+3/+1", "above_valence_band_eV": 3.62, "below_conduction_band_eV": 2.21}], "formation_energy_with_fermi_level_at_valence_band_top_eV": {"+3": -7.18, "+2": -3.27, "+1": 0.06}, "formation_energy_with_fermi_level_in_mid_gap_eV": 1.56, "growth_for_these_energies": {"favours_the_defect": "most", "chemical_potentials_from_elements_at_0_K_eV": {"Ga": -0.18}, "in_equilibrium_with": ["the phases into which the crystal would decompose, in its place", "solid Ga₂O₃ from the Materials Project", "solid GaO from our own calculations"]}, "opposite_growth": {"chemical_potentials_from_elements_at_0_K_eV": {"Ga": -3.57}, "in_equilibrium_with": ["the phases into which the crystal would decompose, in its place", "O₂ gas at 1000 K and 1 bar", "solid Ga₂O₃ from the Materials Project"], "adds_to_formation_energy_eV": 3.39}, "capture_of_a_carrier": {"charge_before": 1, "captures": "hole", "zero_phonon_line_eV": 3.33, "relaxation_energy_eV": 1.84, "mean_phonon_energy_meV": 52, "huang_rhys_factor": null, "classical_barrier_to_nonradiative_capture_eV": 0.3, "emission_peak_if_radiative_eV": 1.49, "emission_width_at_300_K_eV": 0.84}}, "ground_state": {"method": "r²SCAN", "program": "our DFT code", "energy_above_hull_meV_per_atom": 32, "magnetic_order": "none"}, "notes_on_the_results": {"notes": ["Aligned by the mean electrostatic potential, HSE06's valence-band top lies 0.87 eV below r²SCAN's, and its conduction-band bottom 0.35 eV above r²SCAN's, whose gap is 4.61 eV with the supercell's settings. Unless it is said below, a deep level stays put while those edges move, so its depth changes by that edge's shift.", "The formation energies and levels are from single points in our DFT code with r²SCAN, at the same k-point, on the structures that VASP relaxed: the perfect cell's and the defect's at charges of +3, +2 and +1. The elements' energies are our DFT code's too, as the chemical potentials are. The structures, the spins, the orbitals that decide which states count, the band masses and the relaxation that follows a capture are VASP's. So are r²SCAN's own gap and band edges above, and the energy by which the perfect crystal traps a carrier, which therefore compares only roughly with the energies here.", "The level (+3/+1) takes more than one electron at once (negative U), and there the charge +2 lies 0.29 eV higher.", "At a charge of +3, it has 6 O at 1.87 to 2.17 Å, and one Ga atom has moved 1.4 Å away from it. At a charge of +1, it has 4 O at 2.00 to 2.43 Å and 1 Ga at 2.34 Å.", "These energies put the crystal 32 meV per atom above its competing phases of other formulas, so it is taken as level with them, which narrows the chemical potentials' range or fixes them. From its element at 0 K, whatever else that would form, it costs 0.18 eV less.", "At a charge of +1 the defect can capture a hole from the valence-band top, which frees 3.33 eV. The atoms then move, by 16.1 amu^½ Å in mass-weighted distance, and give 1.84 eV to phonons, so the emission peaks at 1.49 eV. Of that relaxation, 0.45 eV is the correction for the cell's size, mostly for the ions' polarisation beyond it. The motion and its forces are only those within the cell. By the forces that set off that motion, the phonons' mean energy is 52 meV, and so the Huang–Rhys factor is 35. That makes the band 0.73 eV wide at half its height in the cold, and 0.84 eV at 300 K. The two states' parabolas cross 0.30 eV up, which is the classical barrier to capture without light. Any error in HSE06's gap passes into these energies. This capture is at the level (+2/+1), 3.33 eV above the valence-band top and 2.50 eV below the conduction-band bottom. That isn't among the levels above, since the state at a charge of +2 misses being stable by 0.29 eV where it comes nearest. In that state, with one unpaired electron and 54% of the atoms' spin on one Ga, it has 5 O at 1.88 to 2.08 Å, and one Ga atom has moved 1.5 Å away from it. Stiff modes rule the phonons' mean energy, and far softer ones the atoms' motion, so that Huang–Rhys factor can't be trusted. The hole is taken from its band's edge, though by this method it first traps itself in this crystal, by 1.10 eV, which would lower the zero-phonon line by as much. In our tests in GaN, this method's emission peaks were 0.15 to 0.9 eV too low.", "No run was made at a negative charge, since the search stops where PBEsol shows no level of the defect's own for more electrons, so such a state isn't ruled out. No search was made for a distortion that traps its electron on the host's atoms, and one so light is taken to stay free.", "No charge more negative than +1 was calculated. The defect may rearrange again to take more carriers, so which of those are stable isn't known.", "These numbers aren't settled, and are only for information. With the Fermi level at the valence-band top, the formation energy came out at 5.80 eV at a charge of 0. Counted from the valence-band top, the runs put the level (+1/0) at 5.74 eV.", "O₂ is taken as no richer than at 1000 K and 1 bar, and all else is at 0 K. With the Fermi level less than 2.40 eV above the valence-band top its energy is below zero, so it would form until it had pushed the Fermi level back.", "The size correction reaches 2.5 eV, so the energy at a charge of +3 is less sure. Each charge's spin was chosen at a k-point that splits degenerate levels, and in PBEsol unless another came close there, so a higher one may be the true one. Only its likeliest places were calculated, so a lower one may have been missed. Only the nearest neighbours are listed, so longer bonds may be left out. HSE06 often makes so wide a gap too narrow, by a few tenths of an eV or, in the widest, by over 2 eV, so levels may lie further from one edge or both than is given, and one just inside the true gap may be missed. The edges' error also passes into the formation energies of charged states, and of those with a shallow or localised carrier.", "The remaining notes are on the crystal's structure and ground state.", "Learned potentials relaxed some other structures of this formula and put them higher, and DFT didn't calculate them, so one may still be lower."]}, "run_times": {"this_property": ["Our DFT code, r²SCAN single point (22 atoms, 40 k-points): 8 s on 4 vCPUs (Intel Xeon 6975P-C).", "Our DFT code, HSE06 single point with band energies (22 atoms, 24 k-points, bands at 3 k-points): 76 s on 16 vCPUs (AMD EPYC).", "Our DFT code, r²SCAN single point with band energies (22 atoms, 90 k-points, bands at 4 k-points): 5 s on 16 vCPUs (AMD EPYC).", "Our DFT code, r²SCAN DFPT Γ-point phonons, permittivity and Born charges with their ground state (22 atoms, 40 k-points, further k-points of its own for the field's response): 28 s on 16 vCPUs (AMD EPYC).", "pydefect, finite-size charge corrections, 13 runs: 2 to 4 s each on 4 vCPUs, summing to 32 s.", "Our DFT code, r²SCAN single point, 4 runs (1 k-point): from 36 s (89 atoms, charged cell) to 94 s (89 atoms, spin-polarised, charged cell) on 4 vCPUs (Intel Xeon), summing to 4.0 min.", "Its runs, timed or not, include those on the perfect crystal, and any on an element, but not those behind its hull of competing phases."]}}